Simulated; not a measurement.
{"formula": "Mn5ZnGa4", "space_group": "P4/mmm", "property": "relaxed structure and formation energy", "method": {"name": "r²SCAN", "program": "dft", "known_error": "On magnetic metals in our tests, it missed measured formation enthalpies by 0.08 eV per atom and volumes by 2% on average. Its competing phases and elements may have used any of our builds. Put on one zero, their energies agreed within 0.13 meV per atom in nine of ten, but about one magnetic run in fifty ended in another state."}, "notes": ["A learned potential took the relaxation's first steps, and DFT finished it. No distortion of lower symmetry was looked for, except any that an order of spins or orbitals brings, so the crystal may be unstable against one.", "In our tests the cohesive energies of 22 transition metals missed by 0.4 eV per atom on average, and a compound carries its elements' errors in proportion.", "The states at the Fermi level are averaged over about 0.1 eV.", "A label such as Mn1 counts that element's sites, in the structure's order.", "The formation energy is relative to antiferromagnetic δ-Mn (lower in r²SCAN than its usual form), hcp Zn and α-Ga.", "Our list of phases has no other structure of this formula, so none was compared.", "r²SCAN can give a metal moments that are too large, or that the real one lacks, and can choose the wrong order.", "r²SCAN's large moments on Mn made several metals' volumes over 5% too large in our tests."], "caution": "Some of these results are doubtful; see the notes after them.", "values": {"formation_energy_eV_per_atom": -0.2, "energy_above_hull_meV_per_atom": 17, "cohesive_energy_eV_per_atom": 3.1, "band_gap_eV": 0.0, "states_at_fermi_level_per_eV_per_atom": 0.47, "unenhanced_sommerfeld_coefficient_mJ_per_K2_per_mol_of_atoms": 1.11, "density_g_per_cm3": 7.3, "volume_Å3_per_atom": 14.09, "magnetic_order": "ferrimagnetic", "kind_of_order_is_decided_in_this_method": false, "net_moment_μB_per_formula_unit": 3.44, "dimensions_of_bonding": 3, "is_polar": false, "nearest_neighbours_Å": {"Mn–Ga": 2.67, "Mn–Zn": 2.68}, "neighbours": {"Mn1": "8 Ga at 2.68 Å and 4 Mn at 2.79 Å [cuboctahedron]", "Mn2": "8 Ga at 2.68 Å and 4 Mn at 2.79 Å [cuboctahedron]", "Mn3": "4 Ga at 2.67 Å, 4 Zn at 2.68 Å and 4 Mn at 2.79 Å [cuboctahedron]", "Zn": "8 Mn at 2.68 Å and 4 Zn at 2.79 Å [cuboctahedron]", "Ga1": "8 Mn at 2.68 Å and 4 Ga at 2.79 Å [cuboctahedron]", "Ga2": "8 Mn (4 at 2.67 and 4 at 2.68 Å) and 4 Ga at 2.79 Å [cuboctahedron]"}, "shortest_distances_of_other_pairs_Å": {"Zn–Ga": 3.61}, "lowest_mixture_of_other_formulas": [{"formula": "MnGa", "space_group": "P4/mmm", "share_of_atoms": 0.6, "formation_energy_eV_per_atom": -0.236, "structure_is_from": "the Materials Project"}, {"formula": "Mn2ZnGa", "space_group": "P4/mmm", "share_of_atoms": 0.4, "formation_energy_eV_per_atom": -0.187, "structure_is_from": "Alexandria"}], "energy_above_that_mixture_meV_per_atom": 17}, "structure": {"cell": {"a": 2.789, "c": 18.108}, "sites": [["Mn", "1a", 0, 0, 0], ["Mn", "2g", 0, 0, 0.2001], ["Mn", "2g", 0, 0, 0.3996], ["Zn", "1d", 0.5, 0.5, 0.5], ["Ga", "2h", 0.5, 0.5, 0.1002], ["Ga", "2h", 0.5, 0.5, 0.3004]], "relaxed_in": "r²SCAN", "before_relaxation": {"source": "a calculated one from the Alexandria database", "space_group": "P4/mmm", "cell": {"a": 2.717, "c": 18.138}, "sites": [["Mn", "1a", 0, 0, 0], ["Mn", "2g", 0, 0, 0.2005], ["Mn", "2g", 0, 0, 0.3994], ["Zn", "1d", 0.5, 0.5, 0.5], ["Ga", "2h", 0.5, 0.5, 0.1003], ["Ga", "2h", 0.5, 0.5, 0.3001]]}}, "notes_on_the_results": {"notes": ["The hull is built from a list of measured and predicted phases of these elements, in the same method. Most of those were relaxed by a learned potential and then loosely by DFT, which in a few left the potential's cell as it was. Where a further search of such a phase's structure and magnetic order ended lower and lowers the hull, that result counts.", "The relaxed crystal is itself among the listed phases, one from Alexandria.", "The magnetic order is undecided, since the lowest states are too close to rank with confidence.", "Against the structure on which the magnetic orders were first compared, the lowest one's relaxation strains the crystal by up to 3.6%."]}, "run_times": {"relaxation_and_ground_state": ["The learned potential PET-OMat, first guess at the structure, which DFT may not use (10 atoms): 10 s on 4 vCPUs (AMD EPYC).", "r²SCAN single point, 2 runs (10 atoms, spin-polarised): 10 s (72 k-points) and 19 s (676 k-points) on 4 vCPUs.", "r²SCAN relaxation (10 atoms, 392 k-points, spin-polarised, 7 steps): 60 s on 4 vCPUs (Intel Xeon 6975P-C).", "r²SCAN relaxation (10 atoms, 676 k-points, spin-polarised, 5 steps): 14 s on 16 vCPUs (AMD EPYC).", "r²SCAN single point, 20 runs (spin-polarised, light settings): from 14 s (10 atoms, 242 k-points) to 28 s (20 atoms, 121 k-points) on 4 vCPUs (AMD EPYC), summing to 7.3 min.", "r²SCAN single point, 14 runs (spin-polarised): from 8 s (20 atoms, 162 k-points, light settings) to 19 s (20 atoms, 338 k-points) on 16 vCPUs (AMD EPYC), summing to 2.7 min.", "r²SCAN relaxation, 5 runs (spin-polarised): from 17 s (10 atoms, 288 k-points, 7 steps) to 32 s (20 atoms, 338 k-points, 6 steps) on 16 vCPUs (AMD EPYC), summing to 2.1 min.", "r²SCAN single point with band energies (10 atoms, 676 k-points, bands at 181 k-points, spin-polarised): 20 s on 16 vCPUs (AMD EPYC).", "Together these used 2.0 vCPU-hours."]}}